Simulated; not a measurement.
{"formula": "Cu3O2(AsF6)", "space_group": "C2/m", "property": "magnetic ground state among collinear orders", "method": {"name": "r²SCAN+U+rVV10 (U = 3 eV on Cu)", "program": "dft", "known_error": "It can choose the wrong order, or give one to a crystal that really has none, and on three antiferromagnets of divalent Cu in our tests, r²SCAN with a U made the strongest coupling 1.3 to 1.9 times the measured one. Its competing phases and elements may have used any of our builds. Put on one zero, their energies agreed within 0.13 meV per atom in nine of ten, but about one magnetic run in fifty ended in another state."}, "notes": ["The moments are spins alone, and a site's is that within a sphere whose radius is about 0.4 of its atom's shortest bond.", "A label such as Cu1 counts that element's sites, in the structure's order."], "caution": "Some of these results are doubtful; see the notes after them.", "values": {"magnetic_order": "ferromagnetic", "kind_of_order_is_decided_in_this_method": false, "net_moment_μB_per_formula_unit": 2.0, "magnetisation_T": 0.15, "site_moments_μB": {"Cu1": 0.26, "Cu2": 0.56, "O": 0.13}, "spin_polarisation_at_fermi_level_percent": -100, "whole_band_gap_of_the_insulating_spin_eV": 1.94, "list_of_orders": [{"order": "parallel spins", "energy_meV_per_magnetic_atom": 0}, {"order": "spins opposed in none of the Cu2–Cu2 pairs at 3.08 Å, all of the Cu1–Cu1 pairs at 4.99 Å, all of the Cu2–Cu2 pairs at 4.99 Å and none at 5.14 Å", "energy_meV_per_magnetic_atom": 0.9}, {"order": "spins opposed in none of the Cu2–Cu2 pairs at 3.08 Å, none at 4.99 Å and all at 5.14 Å (0.6 μB on only 2/3 of the Cu)", "energy_meV_per_magnetic_atom": 14.0}]}, "structure": {"cell": {"a": 10.271, "b": 6.162, "c": 4.99, "beta": 90.27}, "sites": [["Cu", "2a", 0, 0, 0], ["Cu", "4e", 0.25, 0.25, 0], ["As", "2d", 0, 0.5, 0.5], ["O", "4i", 0.1691, 0, 0.9045], ["F", "4i", 0.4034, 0, 0.207], ["F", "8j", 0.099, 0.2997, 0.3636]], "relaxed_in": "r²SCAN+U+rVV10 (U = 3 eV on Cu)", "starting_structure": "a calculated one from the Alexandria database"}, "ground_state": {"method": "r²SCAN+U+rVV10", "program": "dft", "energy_above_hull_meV_per_atom": 216}, "notes_on_the_results": {"notes": ["By their coarse meshes of k-points, the list's energies can be several meV off.", "The polarisation is averaged over about 0.1 eV, and is negative since it favours the minority spin.", "The crystal's strongest bonds, judged by their lengths, formed layers before its relaxation, and now form a three-dimensional network.", "The magnetic order is undecided, since the lowest states are too close to rank with confidence. One of them has opposed spins and no net moment, and the values are for another.", "This is the lowest state found from 16 collinear starts. The list's distances and energies, per magnetic atom, are from rougher runs with fewer k-points, on the structure relaxed from parallel spins. With the full k-points, and relaxed only where that promised a gain, the best other state lies 0.8 meV per magnetic atom higher. The gap depends on the order: in r²SCAN+U+rVV10 and on the same k-points, another state, with opposed spins and no net moment, has a gap that is 0.12 eV wider. The list leaves out further states, from +14.4 up. The atoms that count as magnetic here are 2/3 of the Cu.", "The electrons with a U may settle in several states, and this is the lowest that a search found in this cell.", "It is a half-metal, with its gap in the majority spin.", "The crystal comes out as a metal with its U, which suits insulators: a U favours moments, and an order of charges or orbitals that would open a gap can be missed."]}}